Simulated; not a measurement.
{"formula": "ZnH4C4O4", "space_group": "C2", "property": "relaxed structure and formation energy", "method": {"name": "r²SCAN", "program": "dft", "known_error": "On compounds other than oxides and halides in our tests, it missed measured formation enthalpies by 0.06 eV per atom and volumes by 1.6% on average. Its competing phases and elements may have used any of our builds. Put on one zero, their energies agreed within 0.13 meV per atom in nine of ten, but about one magnetic run in fifty ended in another state."}, "notes": ["A learned potential took the relaxation's first steps, and DFT finished it. No distortion of lower symmetry was looked for, except any that an order of spins or orbitals brings, so the crystal may be unstable against one.", "The hull is built from a list of measured and predicted phases of these elements, in the same method. Most of those were relaxed by a learned potential and then loosely by DFT, which in a few left the potential's cell as it was.", "The formation energy leaves out zero-point energy, which matters with so much hydrogen.", "An organic compound can lie far above the hull and still keep, since its bonds change only over high barriers.", "A label such as H1 counts that element's sites, in the structure's order.", "The formation energy is relative to hcp Zn, H₂ molecules, graphite and O₂ molecules.", "Another structure of this formula may hold other molecules, as an isomer does, and then isn't a form of the same compound.", "The gap in r²SCAN is typically 20 to 30% too narrow, by our tests."], "structure": {"cell": {"a": 7.554, "b": 6.092, "c": 6.262, "beta": 108.68}, "sites": [["Zn", "2a", 0, 0, 0], ["H", "4c", 0.1202, 0.3458, 0.683], ["H", "4c", 0.2057, 0.5069, 0.5085], ["C", "4c", 0.0963, 0.4992, 0.5873], ["C", "4c", 0.1301, 0.681, 0.759], ["O", "4c", 0.0042, 0.808, 0.2503], ["O", "4c", 0.2116, 0.2015, 0.0916]], "relaxed_in": "r²SCAN", "before_relaxation": {"source": "a measured one from the Crystallography Open Database", "space_group": "C2", "cell": {"a": 7.585, "b": 5.984, "c": 6.253, "beta": 108.51}, "sites": [["Zn", "2a", 0, 0, 0], ["H", "4c", 0.1155, 0.3509, 0.6679], ["H", "4c", 0.1889, 0.5022, 0.5103], ["C", "4c", 0.097, 0.4934, 0.5863], ["C", "4c", 0.1312, 0.6791, 0.7576], ["O", "4c", 0.0034, 0.8071, 0.2512], ["O", "4c", 0.2112, 0.2028, 0.0971]]}}, "values": {"formation_energy_eV_per_atom": -0.811, "energy_above_hull_meV_per_atom": 102, "cohesive_energy_eV_per_atom": 4.86, "band_gap_eV": 5.54, "gap_is_direct": false, "least_direct_gap_eV": 5.74, "density_g_per_cm3": 2.21, "volume_Å3_per_atom": 10.5, "magnetic_order": "none", "dimensions_of_bonding": 3, "is_polar": true, "nearest_neighbours_Å": {"H–C": 1.09, "C–O": 1.26, "Zn–O": 1.95}, "neighbours": {"Zn": "4 O at 1.95 Å [ZnO₄ tetrahedron, angles 102 to 115°]", "H1 and H2": "1 C at 1.09 Å", "C1": "2 H at 1.09 Å (106° apart) and 2 C at 1.51 Å (C–C–C 115°)", "C2": "2 O at 1.26 and 1.27 Å (122° apart) and 1 C at 1.51 Å", "O1 and O2": "1 C at 1.26 to 1.27 Å and 1 Zn at 1.95 Å (C–O–Zn 122 to 130°)"}, "lowest_mixture_of_other_formulas": [{"formula": "H2O", "space_group": "Cmc2_1", "share_of_atoms": 0.346, "formation_energy_eV_per_atom": -1.045, "structure_is_from": "the Materials Project"}, {"formula": "Zn7(CO3)2(OH)10", "space_group": "C2/c", "share_of_atoms": 0.269, "formation_energy_eV_per_atom": -1.372, "structure_is_from": "the Materials Project"}, {"formula": "C", "share_of_atoms": 0.269}, {"formula": "ZnCO3", "space_group": "R-3c", "share_of_atoms": 0.115, "formation_energy_eV_per_atom": -1.574, "structure_is_from": "the Materials Project"}], "energy_above_that_mixture_meV_per_atom": 102}, "measured": ["Measured at an unlisted temperature: a = 7.585 Å, b = 5.984 Å, c = 6.253 Å and β = 108.51° (Bowden et al., Dalton Transactions, 2003; COD 7012468). The relaxed volume is 1.4% larger. In the measured cell, the relaxed fractional coordinates put every atom but H within 0.04 Å of its measured place, and every H within 0.14 Å. A measured place of H is often rough, above all where it was found with X-rays, which hardly see H and put it too near the atom that it is bonded to.", "Measured: volume 10.35 Å³/atom (293 K, diffraction)."], "notes_on_the_results": {"notes": ["Another structure of this formula, a measured one (COD 7012469) in space group C2/c, lies 2 meV per atom above the crystal, which counts as a tie, and its volume is about 3% smaller.", "The relaxed crystal is itself among the listed phases, and the Materials Project or the COD lists a sample in its space group.", "No moments survive from a start with parallel spins.", "The band gap is indirect, from the zone-boundary point k = (1, 0, 0) to a point near k = (0.19, 0.19, −0.19). The least direct gap lies at a point near k = (0.34, 0.35, −0.19). Here k is in the reciprocal axes of the conventional cell."]}, "run_times": {"relaxation_and_ground_state": ["r²SCAN single point, 2 runs (13 atoms): 15 s (75 k-points, spin-polarised) and 18 s (288 k-points) on 4 vCPUs (AMD EPYC).", "r²SCAN relaxation (13 atoms, 75 k-points, 7 steps): 16 s on 4 vCPUs (AMD EPYC).", "r²SCAN single point with band energies (13 atoms, 75 k-points, bands at 150 k-points): 5 s on 16 vCPUs (AMD EPYC).", "r²SCAN single point with band energies (13 atoms, 75 k-points, bands at 44 k-points): 9 s on 4 vCPUs (AMD EPYC).", "Together these used 5.2 vCPU-minutes."]}}